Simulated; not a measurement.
{"formula": "BeSnCl4", "space_group": "Pmn2_1", "property": "electric field gradients and quadrupole couplings", "method": {"name": "r²SCAN+rVV10", "program": "dft", "known_error": "In our tests on 74 crystals, 83 quadrupole couplings of various elements lay typically 10% from the measured ones, and within 25% four times in five, though small ones can be far off."}, "notes": ["The gradients are for atoms at rest. Vzz is the tensor's principal value of largest size. A coupling is the size of eQVzz/h, for the isotope's tabulated quadrupole moment Q (Stone, IAEA, INDC(NDS)-0833, 2021). A site's number counts its element's sites in the structure's order.", "Spin–orbit coupling is left out, which can move the gradients at and beside Sn. In our tests it moved some heavy elements' by next to nothing, and Bi's in Bi₂Se₃ by over half.", "The remaining notes are on the crystal's structure and ground state.", "The gap of a halide in r²SCAN+rVV10 is typically 25 to 35% too narrow, by our tests.", "With spin–orbit coupling a gap in r²SCAN+rVV10 is usually too narrow, so it needn't be nearer the real one than the gap without."], "structure": {"cell": {"a": 8.635, "b": 5.89, "c": 5.973}, "sites": [["Be", "2a", 0, 0.174, 0], ["Sn", "2a", 0, 0.5973, 0.4233], ["Cl", "2a", 0, 0.2049, 0.6647], ["Cl", "2a", 0, 0.8362, 0.0286], ["Cl", "4b", 0.1841, 0.3254, 0.1583]], "relaxed_in": "r²SCAN+rVV10", "starting_structure": "a calculated one from the Alexandria database"}, "values": {"sites": {"Be": {"Vzz_1e21_V_per_m2": 0.129, "asymmetry": 0.43, "isotope": "9Be", "quadrupole_coupling_size_MHz": 0.164, "highest_NQR_line_MHz": 0.085}, "Sn": {"Vzz_1e21_V_per_m2": 8.52, "asymmetry": 0.37}, "Cl1": {"Vzz_1e21_V_per_m2": 9.81, "asymmetry": 0.7, "Vzz_axis": "at 18° to its shortest bond (to Be)", "isotope": "35Cl", "quadrupole_coupling_size_MHz": 19.4, "highest_NQR_line_MHz": 10.4}, "Cl2": {"Vzz_1e21_V_per_m2": 9.65, "asymmetry": 0.68, "Vzz_axis": "at 17° to its shortest bond (to Be)", "isotope": "35Cl", "quadrupole_coupling_size_MHz": 19.1, "highest_NQR_line_MHz": 10.2}, "Cl3": {"Vzz_1e21_V_per_m2": -10.6, "asymmetry": 0.15, "Vzz_axis": "at 85° to its shortest bond (to Be)", "isotope": "35Cl", "quadrupole_coupling_size_MHz": 20.9, "highest_NQR_line_MHz": 10.5}}}, "ground_state": {"method": "r²SCAN+rVV10", "program": "dft", "energy_above_hull_meV_per_atom": 41, "magnetic_order": "none"}, "notes_on_the_results": {"notes": ["By Löwdin's projections, Cl1's p orbital along the axis of Vzz holds 1.65 electrons, and the two across it 1.87 each on average; Cl2's p orbital along the axis of Vzz holds 1.66 electrons, and the two across it 1.87 each on average; Cl3's p orbital along the axis of Vzz holds 1.91 electrons, and the two across it 1.72 each on average. These counts move charge from anions to cations, so they compare only between sites with like neighbours, and to about 0.03 electron. In our tests such counts followed large changes of a gradient, but not always those of about 10%."]}, "run_times": {"this_property": ["r²SCAN+rVV10 single point with electric field gradients (12 atoms, 150 k-points): 43 s on 4 vCPUs (Intel Xeon).", "r²SCAN+rVV10 single point (12 atoms, 150 k-points): 56 s on 4 vCPUs (Intel Xeon).", "Together these used 6.6 vCPU-minutes."]}}